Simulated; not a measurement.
{"formula": "BaMo(BO3)2", "space_group": "P-1", "property": "magnetic ordering temperature, exchange couplings and magnons", "method": {"name": "r²SCAN+U (U = 2.7 eV on Mo) fit to collinear orders' energies, with a classical Monte Carlo", "program": "The DFT code and UppASD 6.0.2", "known_error": "On oxides and fluorides with a U it was mostly too low, and came within a quarter of the measured ordering temperature for 7 of 9 in our first test but only 1 of 11 in a second, where it gave 0.1 to 2 times the measured one, and it was far too high for a ferromagnetic iodide."}, "notes": ["The couplings are from the energies of collinear orders, with the relaxed crystal held. 17 runs were made, in cells of up to 40 atoms. The k-meshes have 18 to 40 points.", "The magnons are from linear spin-wave theory without anisotropy.", "The Curie–Weiss temperature is much rougher than an ordering temperature, and can have the wrong sign where couplings compete.", "A coupling's neighbours are the number of such pairs that an atom of its first site has, on average.", "With the same couplings, quantum spins S would have mean-field and Curie–Weiss temperatures (S + 1)/S times as large as these classical ones.", "With a U the couplings and magnons may still be too strong. Classical spins order too low, which can hide that in the temperature.", "The remaining notes are on the crystal's structure and ground state.", "The gap in r²SCAN+U may be too narrow, but a U on Mo or W can also open a gap in a crystal that is really a metal.", "r²SCAN+U can choose the wrong magnetic order, or give one to a crystal that really has none.", "With a U, an order of the d orbitals can distort a crystal far more than it really does."], "caution": "Some of these results are doubtful; see the notes after them.", "structure": {"cell": {"a": 5.026, "b": 5.113, "c": 6.322, "alpha": 91.62, "beta": 111.6, "gamma": 119.34}, "sites": [["Ba", "1a", 0, 0, 0], ["Mo", "1g", 0, 0.5, 0.5], ["B", "2i", 0.462, 0.2264, 0.6999], ["O", "2i", 0.2284, 0.5505, 0.2912], ["O", "2i", 0.2457, 0.3155, 0.7012], ["O", "2i", 0.3977, 0.9395, 0.7209]], "relaxed_in": "r²SCAN+U (U = 2.7 eV on Mo)", "starting_structure": "a calculated one from the Alexandria database"}, "values": {"neel_temperature_K": 12, "mean_field_temperature_K": 22, "curie_weiss_temperature_K": -14, "model_keeps_the_order": true, "magnon_bandwidth_meV": 7.0, "fastest_magnon_speed_km_per_s": 3.5, "slowest_magnon_speed_km_per_s": 0.42, "mean_spins_with_what_they_induce_μB": {"Mo": 2.0}, "chief_couplings": [{"pair": "Mo–Mo", "distance_Å": 5.03, "neighbours": 2, "spins": "parallel", "J_meV": 0.54}, {"pair": "Mo–Mo", "distance_Å": 5.12, "neighbours": 2, "spins": "opposed", "J_meV": -1.89}, {"pair": "Mo–Mo", "distance_Å": 5.12, "neighbours": 2, "spins": "opposed", "J_meV": -0.43}, {"pair": "Mo–Mo", "distance_Å": 6.32, "neighbours": 2, "spins": "parallel", "J_meV": 0.02}, {"pair": "Mo–Mo", "distance_Å": 6.4, "neighbours": 2, "spins": "opposed", "J_meV": -0.01}, {"pair": "Mo–Mo", "distance_Å": 6.47, "neighbours": 2, "spins": "parallel", "J_meV": -0.03}, {"pair": "Mo–Mo", "distance_Å": 8.02, "neighbours": 2, "spins": "opposed", "J_meV": -0.03}]}, "ground_state": {"method": "r²SCAN+U", "program": "dft", "energy_above_hull_meV_per_atom": 29, "magnetic_order": "antiferromagnetic"}, "notes_on_the_results": {"notes": ["They are fitted to E = −Σ J e·e over pairs of unit vectors, so a positive J favours parallel spins. There are 7 couplings, out to 8.0 Å, which take in those of longer bonds. The fit misses the energies by 0.01 meV per spin, where those energies span 5.0 meV per spin.", "All of one atom's couplings add up to: Mo +5.78 meV. In such a sum each counts as positive where it favours this order. In the model, parallel spins lie 4.7 meV per spin above this order, with the structure held.", "In the model this order is stable against every small turn, so no spiral, canting or other order lies lower.", "In one direction its order has next to no stiffness, since its layers or chains are hardly coupled or since couplings cancel, and a lone layer or chain of such spins never quite orders. So the Monte Carlo's figure is only an estimate: the temperature at which the order spreads across the finite sample that was simulated, or across one of its layers. Whether and where the real crystal orders would depend on its anisotropy and on quantum fluctuations, which are left out.", "The remaining notes are on the crystal's structure and ground state.", "The crystal's relaxation began in space group R-3 with 10 atoms in the primitive cell, and didn't keep that symmetry."]}, "run_times": {"this_property": ["r²SCAN+U single point, 17 runs (spin-polarised): from 10 s (20 atoms, 40 k-points) to 26 s (40 atoms, 24 k-points) on 16 vCPUs (AMD EPYC), summing to 5.2 min.", "UppASD, classical Heisenberg Monte Carlo temperature scan with the model's ground state and spin waves (2 spins and 14 couplings per cell, supercells of some thousands of spins): 21 s on 16 vCPUs (AMD EPYC).", "Together these used 89 vCPU-minutes."]}}